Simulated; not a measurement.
{"formula": "CaAu4Al8Si", "space_group": "P4mm", "property": "plasma frequency and Fermi velocity", "method": {"name": "r²SCAN", "program": "The DFT code and BoltzTraP2 26.3.1", "known_error": "In our tests on 28 metals, its plasma frequencies missed the measured ones by 13% in the median and were mostly too high, most of all in the magnets Fe and FeSn, at 1.7 and 2.6 times the measured."}, "notes": ["BoltzTraP2 interpolated the bands from 1360 irreducible k-points. The sums over the Fermi surface are at 300 K, without spin–orbit coupling. The plasma frequency is Drude's, unscreened. All electrons are taken to have one mean free path λ, which isn't calculated. Correlations that make electrons heavier are left out."], "structure": {"cell": {"a": 4.229, "c": 14.501}, "sites": [["Ca", "1a", 0, 0, 0], ["Au", "1a", 0, 0, 0.2881], ["Au", "1a", 0, 0, 0.7046], ["Au", "1b", 0.5, 0.5, 0.4966], ["Au", "1b", 0.5, 0.5, 0.9128], ["Al", "2c", 0.5, 0, 0.1878], ["Al", "2c", 0.5, 0, 0.3927], ["Al", "2c", 0.5, 0, 0.6021], ["Al", "2c", 0.5, 0, 0.809], ["Si", "1b", 0.5, 0.5, 0.0821]], "relaxed_in": "r²SCAN", "starting_structure": "a calculated one, made by putting other elements into a structure from the Materials Project or the Crystallography Open Database and relaxing it with the learned potential PET-OMat"}, "values": {"plasma_frequency_eV": 4.73, "rms_fermi_velocity_1e5_m_per_s": 7.57, "resistivity_times_mean_free_path_1e-16_ohm_m2": 17.7, "lowest_plasma_frequency_eV": 3.02, "highest_plasma_frequency_eV": 5.39, "resistivity_times_mean_free_path_along_best_axis_1e-16_ohm_m2": 14.1, "resistivity_times_mean_free_path_along_worst_axis_1e-16_ohm_m2": 36.2}, "ground_state": {"method": "r²SCAN", "program": "dft", "energy_above_hull_meV_per_atom": 13, "magnetic_order": "none"}, "notes_on_the_results": {"notes": ["The plasma frequency is 5.39 eV in the ab plane and 3.02 along c, with a root mean square of 4.73. On their own k-mesh, these sums have 0.28 states per eV and atom at the Fermi level.", "The resistivity times λ is 14.1 × 10⁻¹⁶ Ω m² in the ab plane and 36.2 along c, with a harmonic mean of 17.7.", "The remaining notes are on the crystal's structure and ground state.", "The crystal lies 13 meV per atom above another structure of this formula, one built by analogy with a form of SmAu₄Al₈Si, in space group I4/mmm."]}, "run_times": {"this_property": ["r²SCAN single point with band energies, 10 runs (14 atoms, 243 k-points): from 14 s (bands at 44 k-points) to 37 s (bands at 680 k-points) on 16 vCPUs (AMD EPYC), summing to 4.5 min.", "BoltzTraP2, band interpolation and Boltzmann transport, 5 runs (14 atoms, 6 bands): from 4 s (44 irreducible k-points) to 17 s (1,360 irreducible k-points) on 4 vCPUs, summing to 39 s.", "Together these used 75 vCPU-minutes."]}}